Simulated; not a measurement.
{"formula": "CaPdPtIn5", "space_group": "Imm2", "property": "plasma frequency and Fermi velocity", "method": {"name": "r²SCAN", "program": "The DFT code and BoltzTraP2 26.3.1", "known_error": "In our tests on 28 metals, its plasma frequencies missed the measured ones by 13% in the median and were mostly too high, most of all in the magnets Fe and FeSn, at 1.7 and 2.6 times the measured."}, "notes": ["BoltzTraP2 interpolated the bands from 524 irreducible k-points. The sums over the Fermi surface are at 300 K, without spin–orbit coupling. The plasma frequency is Drude's, unscreened. All electrons are taken to have one mean free path λ, which isn't calculated. Correlations that make electrons heavier are left out."], "values": {"plasma_frequency_eV": 4.77, "rms_fermi_velocity_1e5_m_per_s": 8.31, "resistivity_times_mean_free_path_1e-16_ohm_m2": 18.9, "lowest_plasma_frequency_eV": 4.44, "highest_plasma_frequency_eV": 5.27, "resistivity_times_mean_free_path_along_best_axis_1e-16_ohm_m2": 15.5, "resistivity_times_mean_free_path_along_worst_axis_1e-16_ohm_m2": 22.6}, "structure": {"cell": {"a": 4.252, "b": 8.154, "c": 10.588}, "sites": [["Ca", "2a", 0, 0, 0], ["Pd", "2b", 0, 0.5, 0.239], ["Pt", "2b", 0, 0.5, 0.7382], ["In", "2b", 0, 0.5, 0.99], ["In", "4d", 0, 0.197, 0.3381], ["In", "4d", 0, 0.195, 0.6404]], "relaxed_in": "r²SCAN", "starting_structure": "a calculated one from the Open Quantum Materials Database"}, "ground_state": {"method": "r²SCAN", "program": "dft", "energy_above_hull_meV_per_atom": 74, "magnetic_order": "none"}, "notes_on_the_results": {"notes": ["The plasma frequency is 5.27 eV along a, 4.55 along c and 4.44 along b, with a root mean square of 4.77. On their own k-mesh, these sums have 0.29 states per eV and atom at the Fermi level.", "The resistivity times λ is 15.5 × 10⁻¹⁶ Ω m² along a, 20.1 along c and 22.6 along b, with a harmonic mean of 18.9."]}, "run_times": {"this_property": ["r²SCAN single point with band energies (8 atoms, 288 k-points, bands at 78 k-points): 59 s on 4 vCPUs (Intel Xeon).", "r²SCAN single point with band energies, 4 runs (8 atoms, 288 k-points): from 15 s (bands at 192 k-points) to 49 s (bands at 320 k-points) on 16 vCPUs, summing to 2.2 min.", "BoltzTraP2, band interpolation and Boltzmann transport, 3 runs (8 atoms, 5 bands): from 6 s (524 irreducible k-points) to 7 s (192 irreducible k-points) on 4 vCPUs (AMD EPYC), summing to 20 s.", "Together these used 40 vCPU-minutes."]}}